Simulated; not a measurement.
{"property": "binding energies and charge levels of a defect pair", "host": "bixbyite In₂O₃", "formula": "In2O3", "space_group": "Ia-3", "defect": "Al on a site of In next to Mo on a site of In", "symbol": "Al_In–Mo_In", "method": "The defects' values and the gaps are calculated by DFT, and not measured. The main ones are the hybrid HSE06's, with PBE0's and r²SCAN's beside them where those were obtained. The program is the DFT code, a plane-wave PAW code, at 420 eV, with one mean-value k-point in each supercell. In every functional the cell is held at r²SCAN's lattice, and the host's sites and the distances between them are r²SCAN's. At each charge r²SCAN relaxed many starts in the small cell (sites, bonds made or broken, spins and random moves), and the best of those in the main cell. HSE06 then relaxed the best few at the charges that might be stable, with further starts where a carrier might settle on one atom. PBE0, whose gap is wider, relaxed HSE06's lowest states again. Charged cells have Kumagai and Oba's correction (Phys. Rev. B 89, 195205), by our own code, with the static permittivity. Band edges are the perfect crystal's in the same functional, a hybrid's from a coarse mesh plus r²SCAN's change to a fine one, and they aren't shifted to the measured gap. As a check of the size, r²SCAN's lowest structures were relaxed again in the large cell. There is no spin–orbit coupling, dispersion term or vibrational energy. Each run's spin is collinear and fixed. Open shells with no net spin were tried only on dangling bonds in a covalent crystal, or where some moments had turned over by themselves. Holes on separate anions were mostly tried only with parallel spins, so their net spin is undecided.", "known_error": "Against 60 measured levels of pairs, most of them in Si and none a deep one in an oxide, this method's HSE06 missed by 0.09 eV on average and by at most 0.42, so close levels or spins may be in the wrong order, and 14 of the 60 came out metastable or at or beyond a band's edge. Against 18 measured binding energies HSE06 missed by 0.21 eV on average and by at most 0.74, nearly always binding too strongly. Other functionals' values weren't checked against measurements. Levels in wide-gap oxides and nitrides are probably less sure, since they move with the share of exact exchange. The large cell moved about 95% of r²SCAN's levels and bindings by 0.09 eV or less, though it tends to move a layered host's further. Searching 61 defects again, with three times the random moves, found a lower state in HSE06 for 5 of them, by 0.2 to 0.5 eV, and at 7 of 183 stable charges.", "definitions": "The two parts are nearest neighbours of their kinds of site, and an interstitial lies beside its partner or on an atom beside it. A binding energy is the separate parts' energy less the pair's, so it's positive where they attract. At a fixed charge the parts share it in the cheapest way that their counted states allow, which may leave a hole (h⁺) or an electron (e⁻) to the crystal. At a given Fermi level each has its own stable charge, and electrons come and go at that level. A neutral defect is the lowest of its neutral state and its charged ones with their carriers given to the crystal, at the band's edge or self-trapped. Each charge has the lowest sites, shape and spin that were found for it, so a level may join states on unlike sites. Levels are thermodynamic. Stable charges, structures and unlabelled values are HSE06's. A level at or just beyond an edge is of a localised state, and may lie inside the real gap, above all where HSE06's is too narrow. Another functional's values are for the same charges, from its own valence band, and may lie outside its own gap. They're left out where no such state was obtained in it, or its lowest isn't counted. A state isn't counted if a carrier has over 30% of its weight spread on the far half of the atoms, so shallow, hydrogen-like levels are missing, and such a donor or acceptor shows as charged across the gap. Nor is one in which the host breaks down at an extreme charge, by joining its anions with more holes than the parts bring or by further atoms leaving their sites, though most that have a milder charge's shape do count, as do most pairs with v_O at +2. Such states weren't searched in full. A state's energy is its cell's less the perfect cell's, with its electrons exchanged at the valence band's top and no reservoir for its atoms. Its nearest atoms are in Å from its middle. An atom's moment is the spin in its share of the cell, which can be a neighbour's dangling bond's. A small v is a vacancy.", "band_gap_eV": {"HSE06": 2.6, "PBE0": 3.3, "r2SCAN": 1.66}, "binding_energies": {"at_fixed_charge": [{"reaction": "Al_In(0) + Mo_In(+3) → Al_In–Mo_In(+3)", "binding_eV": {"HSE06": 0.17, "PBE0": 0.17, "r2SCAN": 0.15, "r2SCAN_in_the_large_cell": 0.12}}, {"reaction": "Al_In(0) + Mo_In(+2) → Al_In–Mo_In(+2)", "binding_eV": {"HSE06": 0.1, "PBE0": 0.1, "r2SCAN": 0.08, "r2SCAN_in_the_large_cell": 0.08}}, {"reaction": "Al_In(0) + Mo_In(+1) → Al_In–Mo_In(+1)", "binding_eV": {"HSE06": -0.01, "PBE0": -0.01, "r2SCAN": -0.01, "r2SCAN_in_the_large_cell": 0.0}}], "by_fermi_level_in_HSE06": [{"fermi_level": "the host's own trapped hole's", "reaction": "Al_In(+1) + Mo_In(+3) + e⁻ → Al_In–Mo_In(+3)", "binding_eV": {"HSE06": -0.13}}, {"fermi_level": "mid-gap", "reaction": "Al_In(0) + Mo_In(+3) → Al_In–Mo_In(+3)", "binding_eV": {"HSE06": 0.17}}, {"fermi_level": "the conduction band's bottom", "reaction": "Al_In(0) + Mo_In(+1) → Al_In–Mo_In(+1)", "binding_eV": {"HSE06": -0.01}}], "between_neutral_defects_in_HSE06": {"binding_eV": {"HSE06": -0.01}, "with_their_carriers_in_the_crystal": ["Al_In–Mo_In(+1)", "Mo_In(+1)"]}, "further_apart_in_r2SCAN": {"charge": 3, "about": "Some pairings beyond nearest neighbours, on the nearest pair's kinds of site, each relaxed once at its spin, with no search. A negative energy means that it's bound more strongly.", "pairings": [{"sites_apart_Å": 5.08, "energy_above_the_nearest_pair_eV": {"r2SCAN": 0.38}}, {"sites_apart_Å": 5.08, "energy_above_the_nearest_pair_eV": {"r2SCAN": 0.5}}, {"sites_apart_Å": 5.13, "energy_above_the_nearest_pair_eV": {"r2SCAN": 0.34}}, {"sites_apart_Å": 5.13, "energy_above_the_nearest_pair_eV": {"r2SCAN": 0.36}}]}}, "stable_charges_in_HSE06": [3, 2, 1], "charge_transition_levels": [{"transition": "(+3/+2)", "above_valence_band_eV": {"HSE06": 1.68, "PBE0": 2.05, "r2SCAN": 1.13, "r2SCAN_in_the_large_cell": 1.12}, "below_conduction_band_in_HSE06_eV": 0.93}, {"transition": "(+2/+1)", "above_valence_band_eV": {"HSE06": 2.43, "PBE0": 2.8, "r2SCAN": 1.8, "r2SCAN_in_the_large_cell": 1.8}, "below_conduction_band_in_HSE06_eV": 0.18}], "parts_alone": {"Al_In": {"stable_charges_in_HSE06": [1, 0], "charge_transition_levels": [{"transition": "(+1/0)", "above_valence_band_eV": {"HSE06": 0.41, "PBE0": 0.79, "r2SCAN": -0.19, "r2SCAN_in_the_large_cell": -0.2}, "below_conduction_band_in_HSE06_eV": 2.19}]}, "Mo_In": {"stable_charges_in_HSE06": [3, 2, 1], "charge_transition_levels": [{"transition": "(+3/+2)", "above_valence_band_eV": {"HSE06": 1.62, "PBE0": 1.98, "r2SCAN": 1.06, "r2SCAN_in_the_large_cell": 1.08}, "below_conduction_band_in_HSE06_eV": 0.99}, {"transition": "(+2/+1)", "above_valence_band_eV": {"HSE06": 2.31, "PBE0": 2.69, "r2SCAN": 1.7, "r2SCAN_in_the_large_cell": 1.71}, "below_conduction_band_in_HSE06_eV": 0.29}]}}, "states": [{"method": "HSE06", "charge": 3, "stable_for_fermi_levels_eV": [0.0, 1.68], "net_spin_μB": 0, "structure": "One Al lies on a 6-fold site of In, with 5 O at 1.85 to 1.98 Å. One Mo lies on a 6-fold site of In, with 6 O at 1.79 to 2.21 Å. Those two atoms are 3.98 Å apart.", "energy_eV": {"HSE06": 5697.809}, "of_which_Kumagai_Oba_correction_eV": 0.957, "nearest_atoms": ["Al 1.47 -0.04 1.34", "Mo -1.47 0.04 -1.34", "O -0.18 0.90 -0.45", "O -2.11 1.16 -2.65", "O -0.17 -0.82 -2.31", "O -2.10 -1.09 -0.03", "O 2.62 -0.82 2.55", "O 0.49 1.29 2.36", "O 2.52 1.29 0.39", "O 2.14 -1.26 -0.03", "O 0.04 -1.25 2.00", "O -2.73 1.41 -0.18", "O -2.73 -1.35 -2.50"]}, {"method": "HSE06", "charge": 2, "stable_for_fermi_levels_eV": [1.68, 2.43], "net_spin_μB": 1, "structure": "One Al lies on a 6-fold site of In, with 5 O at 1.84 to 1.97 Å. One Mo lies on a 6-fold site of In, with 6 O at 1.81 to 2.24 Å. Those two atoms are 3.53 Å apart. Its largest moments, in μB, are 0.81 on Mo.", "energy_eV": {"HSE06": 5699.487}, "of_which_Kumagai_Oba_correction_eV": 0.381, "nearest_atoms": ["Al 1.30 -1.19 0.11", "Mo -1.30 1.19 -0.11", "O -0.03 0.74 -1.32", "O 2.08 -2.39 1.26", "O -2.62 0.58 1.12", "O -2.37 2.57 -0.95", "O -0.05 -2.17 -0.88", "O -0.29 2.54 0.86", "O 2.50 0.19 0.76", "O 2.49 -1.83 -1.31", "O -0.06 -0.20 1.13", "O -2.49 -0.06 -1.43"], "next_state_found": {"method": "HSE06", "higher_by_eV": {"HSE06": 0.05}, "net_spin_μB": 1, "structure": "One Al lies on a 6-fold site of In, with 6 O at 1.89 to 2.37 Å. One Mo lies on a 6-fold site of In, with 6 O at 1.86 to 2.21 Å. Those two atoms are 3.91 Å apart. Its largest moments, in μB, are 0.80 on Mo."}}, {"method": "HSE06", "charge": 1, "stable_for_fermi_levels_eV": [2.43, 2.6], "net_spin_μB": 2, "structure": "One Mo lies on a 6-fold site of In, with 6 O at 2.01 to 2.17 Å. One Al lies on a 6-fold site of In, with 6 O at 1.94 to 2.16 Å. Those two atoms are 3.31 Å apart. Its largest moments, in μB, are 1.61 on Mo.", "energy_eV": {"HSE06": 5701.914}, "of_which_Kumagai_Oba_correction_eV": 0.053, "nearest_atoms": ["Mo 1.09 0.04 -1.24", "Al -1.09 -0.04 1.24", "O -2.36 -1.27 2.05", "O -2.30 0.83 -0.06", "O 0.20 -0.82 2.52", "O -0.21 -1.24 -0.07", "O -1.86 1.30 2.49", "O 0.36 1.20 0.24", "O 2.55 -0.91 -0.23", "O 0.45 -1.21 -2.68", "O 2.56 0.93 -2.32", "O -0.09 1.38 -2.42"]}], "search": {"charges_tried": [-1, 0, 1, 2, 3, 4], "r2SCAN_relaxations_in_the_small_cell": 354, "r2SCAN_relaxations_in_the_main_cell": 24, "HSE06_relaxations": 8}, "host_crystal": {"lattice": "relaxed in r²SCAN", "primitive_cell_Å": ["5.0785 5.0785 5.0785", "5.0785 -5.0785 -5.0785", "-5.0785 5.0785 -5.0785"], "atoms_Å": ["In 0.0000 0.0000 0.0000", "In 0.0000 5.0785 0.0000", "In 0.0000 0.0000 -5.0785", "In 5.0785 0.0000 0.0000", "In -2.1945 5.0785 -2.5393", "In 7.2731 0.0000 -2.5393", "In 2.1945 0.0000 -2.5393", "In 2.8840 5.0785 -2.5393", "In 2.5393 2.8840 0.0000", "In 2.5393 2.1945 -5.0785", "In 7.6178 2.1945 0.0000", "In -2.5393 2.8840 -5.0785", "In 0.0000 2.5393 -7.2731", "In 5.0785 2.5393 2.1945", "In 5.0785 2.5393 -2.8840", "In 0.0000 2.5393 -2.1945", "O 0.9685 1.4232 -3.7361", "O 4.1100 3.6553 -1.3424", "O -0.9685 3.6553 -3.7361", "O 6.0471 1.4232 -1.3424", "O 0.9685 8.7339 -1.3424", "O 4.1100 -3.6553 -3.7361", "O -0.9685 6.5017 -1.3424", "O 6.0471 -1.4232 -3.7361", "O 1.3424 6.0471 -3.6553", "O 3.7361 -0.9685 -1.4232", "O 1.3424 4.1100 -1.4232", "O 3.7361 0.9685 -3.6553", "O 3.7361 6.0471 3.6553", "O 1.3424 -0.9685 -8.7339", "O 3.7361 4.1100 1.4232", "O 1.3424 0.9685 -6.5017", "O 1.4232 6.4210 0.9685", "O 3.6553 -1.3424 -6.0471", "O 3.6553 6.4210 -0.9685", "O 1.4232 -1.3424 -4.1100", "O 3.6553 3.7361 -4.1100", "O 1.4232 1.3424 -0.9685", "O 1.4232 3.7361 -6.0471", "O 3.6553 1.3424 0.9685"], "static_permittivity_in_r2SCAN_xx_yy_zz": [10.5, 10.5, 10.5], "supercells": {"small": {"atoms": 80, "nearest_image_Å": 10.2}, "main": {"atoms": 160, "nearest_image_Å": 14.4, "matrix": [[-1, 1, 0], [-1, -1, -2], [-1, -2, -1]], "k_point": [-0.02, 0.52, -0.25]}, "large": {"atoms": 320, "nearest_image_Å": 17.6}}}, "notes_on_the_results": {"notes_with_values_in_HSE06_unless_they_name_another_method": ["In HSE06 the host traps a hole by itself, 0.11 eV from the band's edge, so a further one that a defect holds no more than 0.05 eV deeper isn't counted."]}, "run_times": ["search of many r²SCAN relaxations, four at a time, in the small cell, 10 runs (80 atoms): 629 to 3,140 s each on 16 vCPUs (AMD EPYC).", "r²SCAN relaxation, in the main cell, 29 runs: 64 to 278 s each on 8 vCPUs (AMD EPYC).", "HSE06 band edges, in the primitive cell (40 atoms): 15 s on 32 vCPUs (AMD EPYC).", "r²SCAN band edges, in the primitive cell, 2 runs (40 atoms): 7 to 12 s each on 32 vCPUs (AMD EPYC).", "HSE06 relaxation, in the main cell, 9 runs: 6 to 17 s each on one H100.", "r²SCAN relaxation, in the large cell: 54 s on 32 vCPUs (AMD EPYC).", "r²SCAN relaxation, in the large cell, 3 runs: 8 to 11 s each on one H100.", "PBE0 relaxation, in the main cell, 4 runs: 7 to 11 s each on one H100.", "PBE0 band edges, in the primitive cell (40 atoms): 12 s on 32 vCPUs (AMD EPYC)."]}